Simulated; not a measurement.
{"material": "amorphous SiO₂/largely crystalline HfO₂ with an oxide layer of 75% Dy and 25% La", "family": "dipole layers between amorphous silica and largely crystalline hafnia", "design": {"dopant": "La", "codopant": "Dy", "share": 75}, "added_cations_1e14_per_cm2": {"Dy": 5.44, "La": 1.81}, "method": "Learned potentials made this structure. NEP89 quenched the two films, and PET-MAD relaxed them, and then, with every mass set to 25 u, melted the middle of the stack at 5000 K, held it at 3200 K for 4.5 ps, cooled it to 1400 K in 9 ps and then to 100 K, and relaxed it. r²SCAN in our DFT code at 500 eV (PAW, Γ point, dipole correction) then relaxed it for up to 12 steps, towards 0.12 eV/Å. Atoms tagged 0 stayed where the potentials put them, and those tagged 2 moved as one body. The undoped stacks' and crystalline oxides' values were calculated beforehand in our DFT code, with the same PAW files. A threshold shift is the vacuum step of a blank, which is the same stack with a layer of HfO₂, less this stack's. The learned potential is poor for open 4f shells, so it melted Y in place of Dy, and only the DFT relaxation tells the two apart. There Dy is trivalent, with its 4f electrons held in the core, so their levels are left out of the gap.", "check_against_measurements": "This method missed its check: for six elements, differences between mean shifts were 0.32 V off, where 0.25 was allowed and predicting no change gives 0.44. That supports a large change's direction, and not its size. The other quantities are unchecked. Measured with Dy alone, in other stacks: about −0.25 V from a 1 nm cap, of which an unknown share reached the interface (Van Elshocht et al., Journal of Vacuum Science and Technology B 27, 209, 2009).", "limits": "There is no silicon channel, gate metal or fixed charge, and the layer was put at the interface by hand. The potentials have no explicit long-range electrostatics. PET-MAD's energies favour large dipoles more than r²SCAN's do, so it probably exaggerates differences between layers. The slab's free faces can set its gap. The melt's height is fixed by an assumed volume for each oxide, which the added thickness mostly repeats.", "note": "This is one small glass. Its step scatters from glass to glass by 0.6 to 1.2 V, depending on the layer, so only the mean of many is a prediction. A state's shares are as our DFT code divides it among the atoms, and another division would give other shares.", "caution": "Some of these results are doubtful; see the notes after them.", "zero_of_the_shifts": "The blank only adds HfO₂ to HfO₂, which should shift nothing, yet its vacuum step lies 0.26 ± 0.05 V from that of the stack with no layer, for an unknown cause. So the zero of these shifts is unsure by about that much, and those from the blank were mostly more negative than the measured ones.", "threshold_shift_of_all_cells_V": {"mean": -0.403, "standard_error": 0.076, "cells": 128, "mean_from_the_stack_with_no_layer": -0.138}, "r2SCAN": {"vacuum_step_hafnia_less_silica_eV": -0.534, "slab_gap_eV": 4.083, "highest_filled_state_shares": {"Si": 0.01, "O": 0.93, "Hf": 0.02, "Dy": 0.04, "La": 0.0}, "lowest_empty_state_shares": {"Si": 0.05, "O": 0.36, "Hf": 0.02, "Dy": 0.03, "La": 0.54}, "threshold_shift_V": -1.44, "largest_force_left_eV_per_angstrom": 0.086, "dopants": {"Dy": {"effective_coordination_number": 5.2, "oxygen_bond_angstrom": 2.237, "share_of_its_oxygens_on_Si": 0.62, "share_of_its_oxygens_on_Hf": 0.33}, "La": {"effective_coordination_number": 5.11, "oxygen_bond_angstrom": 2.423, "share_of_its_oxygens_on_Si": 0.45, "share_of_its_oxygens_on_Hf": 0.45}}, "Si_O_Si_bridges": 39, "oxygens_on_one_Si": 18, "O_O_bonds": 0}, "structure_from_the_learned_potentials": {"cell_angstrom": [10.5, 10.5, 30.0], "elements": "Si Si O O O Si O Si Si O O Si O O Si O O O O O O Si O O Si Si Si Si O O O Si O O O O Si O Si O O O O O Si O O O Si O O Si O Si O O Si O O O Si O Si O O O O O Si O Si O O O O Hf O Hf O Hf O O Hf O Hf Hf O O Hf O O O Hf O Hf O Hf O O O Hf O Hf O Hf Hf O Hf O O O O O O O O O O O O Hf O O O O Hf Hf O O Hf O O O Hf Hf Hf O Hf O O Hf O O O Dy Dy La O Dy O Dy O La O O O O Dy O O O O O Dy", "tags": "01101100010001111011011010111101100111011111110010010011101000001100010021211111222212222112121221111122111221211121212122121212122221222111221111111111111111111111", "positions_angstrom": [[5.265, 9.789, 6.55], [7.424, 5.821, 9.626], [0.393, 5.98, 11.149], [4.364, 3.748, 6.955], [8.482, 5.247, 10.724], [0.092, 2.838, 15.606], [2.082, 4.79, 7.605], [4.171, 7.804, 8.563], [0.012, 1.104, 7.277], [2.94, 9.916, 12.772], [4.382, 6.175, 8.282], [0.307, 8.926, 6.285], [2.952, 1.602, 7.76], [3.46, 3.188, 15.151], [0.14, 7.589, 11.29], [9.426, 2.984, 16.698], [4.503, 7.819, 12.377], [5.263, 8.869, 7.927], [1.139, 1.655, 16.056], [7.828, 8.711, 14.312], [6.665, 4.502, 9.075], [2.886, 8.28, 12.531], [1.788, 2.934, 9.488], [0.81, 10.486, 6.388], [9.386, 8.23, 14.146], [8.231, 9.89, 6.522], [10.446, 2.074, 12.565], [5.469, 8.031, 11.052], [1.536, 1.713, 12.539], [2.498, 7.383, 13.814], [0.596, 0.721, 8.775], [7.154, 0.716, 17.385], [9.588, 6.918, 15.058], [3.448, 6.298, 5.914], [4.139, 8.991, 5.624], [5.437, 3.462, 16.81], [2.845, 0.87, 12.034], [7.713, 2.095, 9.842], [2.056, 1.378, 9.093], [10.232, 3.44, 11.671], [9.61, 8.224, 10.09], [10.166, 9.615, 14.572], [6.378, 6.791, 10.426], [0.374, 2.337, 18.862], [10.003, 4.703, 10.659], [4.158, 1.698, 12.499], [1.498, 8.148, 5.494], [10.365, 4.466, 9.082], [4.962, 3.858, 15.31], [6.758, 9.815, 5.863], [2.825, 8.132, 7.705], [6.445, 3.067, 9.827], [8.307, 6.558, 8.374], [2.994, 7.885, 6.097], [4.144, 8.157, 10.085], [2.736, 0.683, 10.397], [5.673, 2.316, 12.661], [8.932, 0.849, 6.914], [9.776, 7.929, 12.593], [9.318, 9.075, 5.596], [3.603, 5.219, 7.175], [0.397, 2.699, 7.166], [4.455, 2.186, 7.561], [5.073, 0.924, 6.724], [6.811, 1.151, 12.661], [9.515, 0.821, 12.151], [5.297, 2.321, 8.96], [10.45, 8.149, 7.704], [1.056, 3.74, 8.275], [6.406, 9.303, 11.057], [9.045, 8.014, 8.533], [8.076, 9.159, 7.955], [2.073, 5.75, 24.446], [3.931, 10.009, 18.819], [9.068, 5.75, 24.443], [9.15, 8.594, 19.231], [0.435, 7.476, 18.84], [3.842, 6.066, 20.375], [0.264, 10.054, 18.92], [7.305, 0.871, 20.391], [9.061, 2.94, 24.502], [2.067, 0.499, 24.452], [0.319, 1.791, 24.08], [0.323, 0.538, 22.497], [9.104, 3.69, 18.549], [9.075, 9.629, 22.983], [9.073, 0.501, 24.454], [0.318, 3.264, 22.694], [3.82, 7.039, 24.078], [0.552, 4.813, 18.72], [7.177, 4.511, 18.992], [5.57, 8.189, 24.506], [7.366, 5.968, 20.391], [5.566, 0.499, 24.439], [2.141, 8.716, 19.124], [7.328, 0.532, 22.496], [2.071, 4.377, 22.975], [9.152, 4.69, 20.695], [2.03, 4.651, 20.882], [2.082, 1.936, 20.699], [5.469, 3.478, 18.915], [5.57, 7.158, 20.513], [9.066, 4.375, 22.977], [7.306, 5.786, 22.496], [0.358, 6.052, 20.406], [3.826, 0.782, 20.374], [3.76, 4.662, 18.906], [5.563, 4.379, 22.979], [2.073, 2.942, 24.503], [7.256, 2.039, 18.372], [2.07, 8.192, 24.504], [2.128, 9.268, 16.995], [2.144, 9.902, 20.786], [5.549, 1.972, 20.355], [7.325, 8.51, 22.694], [8.843, 5.475, 17.475], [5.566, 5.747, 24.457], [8.98, 9.959, 20.81], [3.808, 0.53, 22.491], [7.272, 10.09, 18.671], [5.571, 9.621, 22.975], [5.563, 2.94, 24.503], [2.125, 7.185, 20.621], [3.821, 8.506, 22.686], [5.612, 9.912, 20.804], [3.815, 1.79, 24.072], [2.046, 3.41, 19.294], [3.817, 3.254, 22.678], [5.51, 4.654, 20.832], [7.32, 7.039, 24.08], [0.323, 8.51, 22.684], [0.325, 5.787, 22.491], [7.313, 3.26, 22.684], [0.208, 0.968, 20.382], [0.323, 7.043, 24.074], [2.072, 9.628, 22.977], [3.824, 5.783, 22.494], [5.559, 8.57, 19.032], [8.938, 2.001, 20.395], [2.344, 6.165, 16.313], [7.316, 1.793, 24.074], [9.075, 8.19, 24.506], [3.592, 2.142, 18.63], [5.782, 0.567, 16.57], [7.702, 7.166, 16.538], [2.498, 5.139, 14.485], [3.789, 7.772, 16.005], [5.824, 3.108, 14.088], [8.243, 0.4, 14.235], [5.898, 3.283, 11.362], [7.91, 0.258, 10.799], [9.935, 2.28, 14.139], [3.573, 1.224, 16.538], [3.771, 7.483, 18.713], [8.422, 0.536, 16.406], [9.146, 7.183, 20.681], [5.784, 8.125, 17.03], [0.254, 6.227, 16.85], [4.743, 5.44, 15.021], [9.264, 8.47, 17.196], [7.416, 7.473, 18.904], [1.669, 8.157, 11.395], [0.693, 4.302, 15.316], [0.129, 10.208, 16.638]]}, "structure_after_r2SCAN": {"cell_angstrom": [10.5, 10.5, 30.0], "elements": "Si Si O O O Si O Si Si O O Si O O Si O O O O O O Si O O Si Si Si Si O O O Si O O O O Si O Si O O O O O Si O O O Si O O Si O Si O O Si O O O Si O Si O O O O O Si O Si O O O O Hf O Hf O Hf O O Hf O Hf Hf O O Hf O O O Hf O Hf O Hf O O O Hf O Hf O Hf Hf O Hf O O O O O O O O O O O O Hf O O O O Hf Hf O O Hf O O O Hf Hf Hf O Hf O O Hf O O O Dy Dy La O Dy O Dy O La O O O O Dy O O O O O Dy", "tags": "01101100010001111011011010111101100111011111110010010011101000001100010021211111222212222112121221111122111221211121212122121212122221222111221111111111111111111111", "positions_angstrom": [[5.265, 9.789, 6.55], [7.422, 5.821, 9.624], [0.396, 6.069, 11.088], [4.364, 3.748, 6.955], [8.485, 5.268, 10.722], [0.293, 3.087, 15.431], [2.082, 4.79, 7.605], [4.171, 7.804, 8.563], [0.012, 1.104, 7.277], [3.006, 9.991, 12.731], [4.382, 6.175, 8.282], [0.307, 8.926, 6.285], [2.952, 1.602, 7.76], [3.764, 3.447, 15.168], [0.167, 7.676, 11.222], [9.686, 3.35, 16.554], [4.51, 7.858, 12.368], [5.263, 8.869, 7.927], [1.399, 1.946, 15.855], [7.96, 8.917, 14.3], [6.665, 4.502, 9.075], [2.899, 8.365, 12.483], [1.79, 2.933, 9.481], [0.81, 10.486, 6.388], [9.51, 8.454, 14.014], [8.231, 9.89, 6.522], [10.498, 2.157, 12.516], [5.486, 8.037, 11.047], [1.578, 1.768, 12.465], [2.48, 7.506, 13.769], [0.596, 0.721, 8.775], [7.503, 1.099, 17.148], [9.758, 7.135, 14.889], [3.448, 6.298, 5.914], [4.139, 8.991, 5.624], [5.917, 3.971, 16.609], [2.9, 0.941, 12.0], [7.723, 2.07, 9.786], [2.056, 1.378, 9.093], [10.293, 3.52, 11.638], [9.623, 8.282, 10.044], [10.308, 9.836, 14.348], [6.369, 6.783, 10.417], [0.76, 2.752, 18.612], [10.019, 4.768, 10.646], [4.194, 1.787, 12.506], [1.498, 8.148, 5.494], [10.365, 4.466, 9.082], [5.258, 4.145, 15.16], [6.758, 9.815, 5.863], [2.825, 8.132, 7.705], [6.471, 3.058, 9.788], [8.307, 6.558, 8.374], [2.994, 7.885, 6.097], [4.156, 8.164, 10.08], [2.797, 0.71, 10.372], [5.729, 2.386, 12.604], [8.932, 0.849, 6.914], [9.76, 8.096, 12.46], [9.318, 9.075, 5.596], [3.603, 5.219, 7.175], [0.397, 2.699, 7.166], [4.455, 2.186, 7.561], [5.073, 0.924, 6.724], [6.817, 1.183, 12.588], [9.523, 0.94, 12.114], [5.297, 2.321, 8.96], [10.45, 8.149, 7.704], [1.056, 3.74, 8.275], [6.433, 9.294, 11.04], [9.045, 8.014, 8.533], [8.076, 9.159, 7.955], [2.42, 6.23, 24.173], [4.267, 10.444, 18.525], [9.416, 6.23, 24.17], [9.48, 9.009, 18.969], [0.784, 7.892, 18.582], [4.183, 6.495, 20.113], [0.613, 10.453, 18.625], [7.63, 1.302, 20.119], [9.409, 3.421, 24.229], [2.415, 0.98, 24.179], [0.667, 2.272, 23.807], [0.671, 1.018, 22.224], [9.483, 4.09, 18.388], [9.422, 10.109, 22.71], [9.421, 0.981, 24.181], [0.666, 3.744, 22.421], [4.168, 7.52, 23.805], [0.902, 5.223, 18.482], [7.549, 4.862, 18.828], [5.917, 8.67, 24.232], [7.706, 6.392, 20.132], [5.913, 0.979, 24.166], [2.468, 9.124, 18.878], [7.676, 1.013, 22.223], [2.419, 4.857, 22.702], [9.518, 5.137, 20.474], [2.394, 5.105, 20.601], [2.454, 2.395, 20.429], [5.825, 3.889, 18.68], [5.903, 7.6, 20.263], [9.413, 4.855, 22.704], [7.654, 6.266, 22.223], [0.711, 6.484, 20.144], [4.173, 1.232, 20.109], [4.128, 5.083, 18.646], [5.911, 4.86, 22.706], [2.42, 3.422, 24.23], [7.483, 2.391, 18.149], [2.418, 8.672, 24.231], [2.492, 9.576, 16.7], [2.472, 10.368, 20.5], [5.877, 2.416, 20.157], [7.672, 8.99, 22.42], [9.184, 5.881, 17.36], [5.913, 6.228, 24.184], [9.321, 10.412, 20.522], [4.156, 1.011, 22.218], [7.558, 10.467, 18.41], [5.919, 10.101, 22.702], [5.91, 3.42, 24.23], [2.464, 7.646, 20.376], [4.169, 8.986, 22.413], [5.942, 10.355, 20.529], [4.163, 2.27, 23.799], [2.422, 3.848, 19.012], [4.165, 3.734, 22.405], [5.845, 5.116, 20.572], [7.667, 7.519, 23.807], [0.671, 8.99, 22.41], [0.672, 6.267, 22.218], [7.66, 3.74, 22.411], [0.572, 1.389, 20.089], [0.671, 7.524, 23.801], [2.42, 10.108, 22.704], [4.172, 6.263, 22.222], [5.881, 8.984, 18.78], [9.277, 2.438, 20.067], [2.632, 6.275, 16.197], [7.663, 2.274, 23.801], [9.423, 8.67, 24.233], [3.97, 2.545, 18.345], [6.279, 0.964, 16.104], [7.964, 7.465, 16.365], [2.724, 5.292, 14.338], [4.097, 7.877, 15.824], [6.0, 3.264, 13.949], [8.266, 0.614, 14.232], [5.918, 3.327, 11.298], [7.939, 0.265, 10.815], [10.022, 2.41, 14.078], [3.872, 1.378, 16.364], [4.093, 7.889, 18.466], [8.856, 0.877, 16.308], [9.492, 7.625, 20.412], [6.058, 8.505, 16.788], [0.536, 6.648, 16.64], [4.993, 5.69, 14.735], [9.6, 8.764, 16.943], [7.732, 7.884, 18.654], [1.695, 8.243, 11.336], [0.882, 4.507, 14.981], [0.469, 10.472, 16.323]]}, "notes_on_the_results": {"known_limit": "Where our DFT code holds a lanthanide's 4f shell in the core, it uses pslibrary's PAW files with an added f projector. That projector was set by agreement with VASP, so a repeat in VASP isn't wholly independent. "}, "run_times": ["melt and quench of 2 cells with the learned potential PET-MAD, 64 runs (164 atoms): 2,496 to 7,906 s each on 4 vCPUs (AMD EPYC, Intel Xeon).", "r²SCAN relaxation in our DFT code, 128 runs (164 atoms): 144 to 1,318 s each on 16 vCPUs (AMD EPYC, Intel Xeon).", "HSE06 single point in our DFT code, 4 runs (164 atoms): 440 to 667 s each on 16 vCPUs (AMD EPYC)."]}